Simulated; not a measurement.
{"formula": "ZnSnP2", "space_group": "I-42d", "property": "the optical frequencies, with the atoms that move in each", "method": {"name": "lattice dynamics at Γ, starting from the crystal as relaxed in r²SCAN+D4", "program": "our DFT code", "run_in": "r²SCAN+D4", "as_run": ["Our DFT code calculated the vibrations at Γ from displacements in r²SCAN+D4, for the relaxed crystal."], "in_general": "The harmonic frequencies at the zone centre of the primitive cell are calculated in the ground state's own method and magnetic order, for a metal or an insulator. They leave out the longitudinal shift, anharmonicity and the rest of the zone, so they can't show that a crystal is stable. Against 15 or more crystals' measurements, r²SCAN's and HSE06's highest frequency was typically 2 or 3% off, more if soft. Our DFT code gives the force constants, or VASP the forces on displaced atoms, from which our own scripts take them. The scripts impose the crystal's symmetry and the acoustic sum rule, and find the modes."}, "notes": ["Our DFT code calculated the vibrations at Γ from displacements in r²SCAN+D4, for the relaxed crystal."], "values": {"lowest_optical_vibration_at_Γ_in_cm⁻¹": 85, "highest_vibration_at_Γ_without_the_longitudinal_shift_in_cm⁻¹": 361}, "structure": {"cell": {"a": 5.631, "c": 11.28}, "sites": [["Zn", "4a", 0, 0, 0], ["Sn", "4b", 0, 0, 0.5], ["P", "8d", 0.2279, 0.25, 0.125]], "relaxed_in": "r²SCAN+D4", "starting_structure": "a calculated one from the Materials Project"}, "notes_on_the_results": {"notes": ["Optical vibrations at Γ in cm⁻¹, each with the element that has the largest share of its kinetic energy: 85 (×2, 48% Sn), 102 (52% Zn), 106 (48% Sn), 118 (×2, 46% Zn), 177 (×2, 67% Zn), 205 (54% Zn), 307 (100% P), 310 (100% P), 316 (×2, 78% P), 319 (73% P), 329 (×2, 81% P), 340 (×2, 85% P), 342 (100% P), 358 (89% P), 361 (89% P). In a polar crystal these are the transverse frequencies.", "Each element's frequency in cm⁻¹, if one of its atoms moved in every primitive cell, all in step, with the other atoms held, as a root mean square over sites and directions: Zn 169, Sn 165 and P 309. The root mean square of all the frequencies at Γ, with the three acoustic ones as zero, is 249 cm⁻¹."]}, "run_times": {"this_calculation": ["Our DFT code, r²SCAN+D4 finite-difference Γ-point phonons with their ground state (8 atoms, 147 k-points): 32 s on 16 vCPUs (AMD EPYC)."]}}